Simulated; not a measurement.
{"title": "Be dissolved in Ta", "series": ["Be in elemental metals, between the sites", "Be in elemental metals, on the host's site", "Guests in Ta, between the sites", "Guests in Ta, on the host's site"], "method": "Plane-wave PAW DFT in our DFT code, in a neutral periodic cell of the ideal crystal, of fixed size, at 0 K, with no zero-point energy or spin–orbit coupling. The learned potential PET-OMat-S 1.0 proposed starting structures, and gives none of the values. r²SCAN relaxed them with quicker settings: a 2×2×2 k-mesh, a smearing of 0.2 eV, coarser grids, larger cores for a host's late metals, and plane waves that fade out around 390 eV. r²SCAN's energies are single points at those structures, on a 5×5×5 mesh (interpolated from a coarser one) with that cutoff at 390 eV and a search for lower electronic and magnetic states, and are extrapolated from a smearing of 0.1 eV to none. PBEsol, RPBE and optB86b-vdW gave single points on the coarse mesh, with spin only where r²SCAN has moments and with those structures stretched to each one's own lattice, and take r²SCAN's correction for the mesh. Tantalum has 13 valence electrons.", "definitions": "A solution energy is that of putting one guest atom in the crystal, and is positive where that costs energy. The guest comes from hexagonal close-packed Be. A removed host atom joins the host. A relaxation volume is by how much the defect would swell a free crystal, from the cell's pressure. The strain energy is roughly what that swelling would take off the solution energy, and hasn't been taken off. A route's highest saddle includes the making of any vacancy, and so is its activation energy in equilibrium, along its easiest direction. Routes and sites that aren't listed aren't compared, and may be lower.", "known_errors": "These solution energies haven't been checked against measurements. Fast diffusers' activation energies in Ti and Zr were on average 24% off the measured ones. That misses our mark for the values. In metals, solutes' activation energies by vacancies were on average 6% off the measured ones, and their differences 74%. That misses our mark for the differences. In tests, a final mesh 1.6 times as dense moved 9 solution energies by 0.03 eV on average (0.9% of their size, and 0.06 eV at most). Cells of twice the size moved 15 solution energies by 0.05 eV on average (1.4% of their size, and 0.19 eV at most). VASP in our DFT code's place moved 9 solution energies by 0.01 eV on average (0.3% of their size, and 0.03 eV at most).", "host": {"name": "Ta", "structure": "body-centred cubic", "space_group": "Im-3m (229)", "r²SCAN lattice constants, Å": [3.305, 3.305, 3.305], "r²SCAN bulk modulus, GPa": 201, "supercell": "108 sites, at least 14.02 Å from their images"}, "sites": {"on the Ta site": {"solution energy, eV": {"r²SCAN": 0.97, "PBEsol": 1.08, "RPBE": 0.96, "optB86b-vdW": 1.08}, "agreement": "r²SCAN, PBEsol, RPBE and optB86b-vdW put it from 0.96 to 1.08 eV, a spread of 12% of r²SCAN's value.", "in r²SCAN": {"guest's nearest atoms' distances, Å": {"Ta": [2.81, 2.81, 2.81, 2.81, 2.81, 2.82, 2.82, 2.82, 3.31, 3.31, 3.31, 3.31, 3.32, 3.32]}, "guest's Bader charge, e": 0.06, "guest's Bader volume, Å³": 10.4, "guest's moment, μB": 0.0, "relaxation volume, Å³": -6.6, "those distances in the perfect crystal, Å": {"Ta": [2.86, 2.86, 2.86, 2.86, 2.86, 2.86, 2.86, 2.86, 3.31, 3.31, 3.31, 3.31, 3.31, 3.31]}, "guest's distance from the site, Å": 0.0, "largest move of a host atom, Å": 0.05, "strain energy of the fixed cell, eV": 0.01, "atoms around the guest (x y z from it, Å)": "Ta 1.62 -1.63 1.62; Ta 1.62 1.63 1.62; Ta -1.62 1.63 1.63; Ta -1.62 -1.63 1.63; Ta -1.62 1.63 -1.63; Ta -1.62 -1.62 -1.63; Ta 1.62 -1.63 -1.63; Ta 1.62 1.63 -1.63; Ta -3.31 0.00 0.00; Ta 3.31 0.00 0.00; Ta 0.00 -3.31 0.00; Ta 0.00 0.00 3.31; Ta 0.00 3.32 0.00; Ta 0.00 0.00 -3.32"}}, "added, as an interstitial": {"solution energy, eV": {"r²SCAN": 2.47, "PBEsol": 2.7, "RPBE": 2.41, "optB86b-vdW": 2.61}, "agreement": "r²SCAN, PBEsol, RPBE and optB86b-vdW put it from 2.41 to 2.70 eV, a spread of 12% of r²SCAN's value.", "in r²SCAN": {"form": "The guest lies off the sites, 1.65 Å from the nearest.", "guest's nearest atoms' distances, Å": {"Ta": [2.16, 2.17, 2.37, 2.37, 2.37, 2.37]}, "guest's Bader charge, e": 0.15, "guest's Bader volume, Å³": 6.5, "guest's moment, μB": 0.0, "relaxation volume, Å³": 12.3, "atoms around the guest (x y z from it, Å)": "Ta -2.16 0.00 0.00; Ta 2.17 0.00 0.00; Ta 0.00 1.68 -1.68; Ta 0.00 -1.68 -1.68; Ta 0.00 -1.68 1.68; Ta 0.00 1.68 1.68; Ta -1.66 0.00 -3.27; Ta -1.66 3.28 0.00", "strain energy of the fixed cell, eV": 0.05}}}, "compared": {"lowest of these sites": {"r²SCAN": "Ta site", "PBEsol": "Ta site", "RPBE": "Ta site", "optB86b-vdW": "Ta site"}, "each route's highest saddle over the guest on its lowest site, eV": {"as an interstitial": {"r²SCAN": 1.76, "PBEsol": 1.9, "RPBE": 1.71, "optB86b-vdW": 1.82}, "by vacancies": {"r²SCAN": 3.62, "PBEsol": 3.71, "RPBE": 3.35, "optB86b-vdW": 3.61}}, "lowest of these routes": {"r²SCAN": "as an interstitial", "PBEsol": "as an interstitial", "RPBE": "as an interstitial", "optB86b-vdW": "as an interstitial"}}, "run_times": ["r²SCAN relaxation of the perfect supercell, in our DFT code (108 atoms): 93 s on 16 vCPUs (AMD EPYC).", "r²SCAN single points at the full cutoff, on the fine mesh with a search for lower electronic states, and on the coarse mesh, in our DFT code (108 atoms): 811 s on 16 vCPUs (AMD EPYC).", "single points in PBEsol, RPBE, optB86b-vdW, in our DFT code (108 atoms): 147 s on 8 vCPUs (AMD EPYC).", "relaxations of a reference crystal or molecule in each functional, in our DFT code, 4 runs (1 to 2 atoms): 5 to 12 s each on 8 vCPUs (AMD EPYC).", "a search for single sites' forms with the learned potential PET-OMat-S 1.0, which only proposes structures (108 atoms): 54 s on 4 vCPUs (AMD EPYC).", "r²SCAN relaxations of one site, in our DFT code (108 atoms): 167 s on 8 vCPUs (Intel Xeon 6975P-C).", "r²SCAN single points at the full cutoff, on the fine mesh with a search for lower electronic states, and on the coarse mesh, in our DFT code, 4 runs (108 to 109 atoms): 38 to 51 s each on one H100.", "single points in PBEsol, RPBE, optB86b-vdW, in our DFT code, 2 runs (108 to 109 atoms): 15 to 30 s each on one H100.", "a search for forms and paths with the learned potential PET-OMat-S 1.0, which only proposes structures (109 atoms): 238 s on 8 vCPUs (Intel Xeon).", "a stretch of the search for the lowest path, which is many r²SCAN relaxations and elastic bands, in our DFT code (109 atoms): 142 s on one H100."]}